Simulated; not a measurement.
{"formula": "ReNClF5", "space_group": "P2_1/m", "property": "effective masses", "method": {"name": "r²SCAN+rVV10 without spin–orbit coupling or phonons, as the bare bands' conductivity masses, averaged over each edge's carriers at 300 K", "program": "The DFT code and BoltzTraP2 26.3.1"}, "notes": ["A carrier's mass is the harmonic mean over directions.", "The distance to the next band is the least at one k-point, among the states within 0.1 eV of the edge.", "A density-of-states mass gives the effective density of states at 300 K, and can lie under the conductivity mass where a band isn't parabolic.", "Spin–orbit coupling on its heavy atoms can change the masses markedly.", "Values are capped at 50 mₑ. A heavier mass is only rough, and the interpolation's noise can make it far too light.", "Coordinates of k are in the reciprocal axes of the conventional cell.", "The remaining notes are on the crystal's structure and ground state.", "In a crystal of molecules, the gap in r²SCAN+rVV10 was typically 35 to 45% narrower than by G₀W₀ in our tests."], "values": {"electron_mass_mₑ": 42, "electron_masses_by_direction_mₑ": {"along b": 19, "at 24° from [10−1]": "over 50", "at 7° from [101]": "over 50"}, "electron_density_of_states_mass_mₑ": 28, "effective_density_of_conduction_states_at_300_K_per_cm3": 3.7e+21, "conduction_bottom_at": "zone-boundary point k = (0.5, 0, −0.5)", "distance_to_the_next_conduction_band_eV": 0.0, "hole_mass_mₑ": 5.4, "hole_masses_by_direction_mₑ": {"along b": 3.5, "at 12° from [101]": 5.6, "at 5° from [10−1]": 11}, "hole_density_of_states_mass_mₑ": 8.3, "effective_density_of_valence_states_at_300_K_per_cm3": 6e+20, "valence_top_at": "near k = (0.38, 0, −0.21)", "distance_to_the_next_valence_band_eV": 0.0}, "structure": {"cell": {"a": 4.702, "b": 8.217, "c": 6.345, "beta": 92}, "sites": [["Re", "2e", 0.0199, 0.25, 0.3117], ["N", "2e", 0.2291, 0.25, 0.5408], ["Cl", "2e", 0.4116, 0.25, 0.7526], ["F", "2e", 0.7815, 0.25, 0.0614], ["F", "4f", 0.2336, 0.5935, 0.5954], ["F", "4f", 0.2187, 0.0892, 0.1765]], "relaxed_in": "r²SCAN+rVV10", "starting_structure": "a calculated one from the Materials Project"}, "ground_state": {"method": "r²SCAN+rVV10", "program": "dft", "energy_above_hull_meV_per_atom": 110, "magnetic_order": "none"}, "notes_on_the_results": {"notes": ["Electrons, whose edge lies at the zone-boundary point k = (0.5, 0, −0.5): 18.7 mₑ along b, 82 at 24° from [10−1] and 200 at 7° from [101], with a harmonic mean of 42.4. Their density-of-states mass, with all bands and valleys, is 28.1 mₑ. At the edge's own wavevector, the next band lies 0.05 eV higher. Among the states within 0.1 eV of the edge, that vertical distance falls to zero."], "on_the_method": {"known_error": "We have no test on crystals of molecules or on bands as narrow as its electrons' and holes', whose masses depend strongly on the functional, and whose real carriers often hop as small polarons."}}, "run_times": {"this_property": ["r²SCAN+rVV10 single point with band energies, 5 runs (16 atoms, 40 k-points): from 7 s (bands at 70 k-points) to 18 s (bands at 320 k-points) on 16 vCPUs (AMD EPYC), summing to 61 s.", "r²SCAN+rVV10 single point with band energies (16 atoms, 40 k-points, bands at 1 k-point): 11 s on 4 vCPUs (AMD EPYC).", "BoltzTraP2, band interpolation and Boltzmann transport (16 atoms, 6 bands, 520 irreducible k-points): 5 s on 4 vCPUs (Intel Xeon).", "Together these used 17 vCPU-minutes."]}}